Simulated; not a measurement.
{"formula": "InSe", "space_group": "R3m", "property": "core-level shift in X-ray photoemission", "of": {"line": "In 3d", "reference": "indium, in space group 139"}, "method": {"name": "r²SCAN without spin–orbit coupling, with a core electron taken out of one atom in a supercell of 64 atoms, and the valence electrons relaxed (ΔSCF). Our own script subtracts the reference crystal's result", "program": "VASP 6.6.1, with our DFT code and pydefect 0.10.1 for a charged supercell's images", "known_error": "In our tests on 31 lines of mostly covalent crystals with a gap and no oxygen or halogen, it missed the measured shifts by 0.3 eV on average, usually too high, and by about 0.9 in diamond, AlN and ZnS, while in ionic oxides most shifts were about 1 eV too high."}, "notes": ["The hole leaves the supercell charged. The screening part includes a correction of +0.23 eV for its periodic images, with the electrons' permittivity of 7.0 to 7.3 that our DFT code gives in r²SCAN.", "Counted from the valence band's top, as the known error's measurements of such crystals are too, a shift tells as much of that top as of the atom's charge. Counted from the Fermi level, as most spectra are, the line would lie higher by up to that top's real distance from the conduction band. The top is r²SCAN's, whose error differs between kinds of state, so a small shift between two crystals with unlike tops may be the functional's.", "The sites of In are numbered as the structure lists them, and a value without a site is the mean over its atoms.", "A positive shift is a higher binding energy than the reference's. The initial-state part is from the level's depth in the ground state, and the screening part is positive where the hole is screened less well than in the reference. Satellites, vibrations and surfaces are left out.", "The level's depth is from the crystal's own cell, and the screening part from two runs of the supercell with the same settings, with the hole and without. There the hole's atom is a species of its own, and the others may have softer PAW files.", "The reference was calculated at its measured structure."], "caution": "The crystal's structure or ground state is in some doubt; see the notes after the results.", "values": {"binding_energy_from_the_valence_band_top_eV": 444.43, "binding_energy_shift_eV": 0.53, "initial_state_part_eV": -0.23, "screening_part_eV": 0.76, "binding_energy_from_the_valence_band_top_by_site_eV": {"In1": 444.43, "In2": 444.43}, "binding_energy_shift_by_site_eV": {"In1": 0.53, "In2": 0.53}, "initial_state_part_by_site_eV": {"In1": -0.23, "In2": -0.23}, "screening_part_by_site_eV": {"In1": 0.76, "In2": 0.76}, "counted_from": "the valence band's top", "reference_counted_from": "the Fermi level"}, "structure": {"cell": {"a": 4.019, "c": 25.252}, "sites": [["In", "3a", 0, 0, 0], ["In", "3a", 0, 0, 0.1103], ["Se", "3a", 0, 0, 0.2832], ["Se", "3a", 0, 0, 0.4938]], "relaxed_in": "r²SCAN+rVV10", "starting_structure": "a calculated one from the Materials Project"}, "ground_state": {"method": "r²SCAN+rVV10", "program": "our DFT code", "energy_above_hull_meV_per_atom": 0, "magnetic_order": "none"}, "notes_on_the_results": {"notes": ["The remaining notes are on the crystal's structure and ground state.", "At its size, the gap in r²SCAN+rVV10 is typically 20 to 40% too narrow, by our tests, and can be under half the real one."]}, "run_times": {"this_property": ["Our DFT code, r²SCAN DFPT permittivity and Born charges with their ground state (4 atoms, 338 k-points, further k-points of its own for the field's response): 17 s on 16 vCPUs (AMD EPYC).", "pydefect, image-charge correction: 2 s on 4 vCPUs (AMD EPYC).", "Its runs, timed or not, include those on its reference."]}}